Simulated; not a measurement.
{"formula": "CsTi3O(PO4)(P2O7)2", "space_group": "Cm", "property": "phonon spectrum", "method": {"name": "harmonic phonons by finite displacements in r²SCAN", "program": "Our DFT code for the forces and phonopy 4.13 for the interpolation, with our own scripts for the force constants and sums", "known_error": "In our tests of r²SCAN, 11 of 136 crystals with a measured structure had an imaginary mode, and in 7 crystals whose lowest mode was at 20i to 73i cm⁻¹, VASP's lay within 9 cm⁻¹ of it."}, "notes": ["The LO–TO splitting is from Born charges and ε∞ found by perturbation theory in our DFT code with r²SCAN.", "The optical frequencies at Γ are without the shift of the longitudinal modes.", "The zone's boundary is listed only where a wave doubles the cell.", "A negative frequency is an imaginary one.", "Wavevectors q are in the reciprocal axes of the conventional cell. After ≡ comes the shortest equivalent one.", "The remaining notes are on the crystal's structure and ground state.", "In a wide-gap oxide of Ti, V, Nb, Ta, Mo or W, the gap in r²SCAN is typically 0 to 15% below the measured edge of absorption, by our tests."], "caution": "Some of these results are doubtful; see the notes after them.", "structure": {"cell": {"a": 9.378, "b": 14.194, "c": 6.338, "beta": 105.8}, "sites": [["Cs", "2a", -0.0006, 0, 0.002], ["Ti", "2a", 0.3319, 0, 0.6798], ["Ti", "4b", 0.2309, 0.3769, 0.3431], ["P", "2a", 0.4283, 0, 0.221], ["P", "4b", 0.0975, 0.185, 0.5246], ["P", "4b", 0.1338, 0.3537, 0.794], ["O", "2a", 0.3251, 0, 0.3718], ["O", "2a", 0.3287, 0, 0.9845], ["O", "2a", 0.7829, 0, 0.3394], ["O", "4b", 0.024, 0.4109, 0.2623], ["O", "4b", 0.0965, 0.2454, 0.7384], ["O", "4b", 0.1717, 0.2408, 0.3825], ["O", "4b", 0.1792, 0.0954, 0.6191], ["O", "4b", 0.2177, 0.3558, 0.0341], ["O", "4b", 0.2345, 0.3878, 0.6584], ["O", "4b", 0.4374, 0.3374, 0.4119], ["O", "4b", 0.4864, 0.0955, 0.7432]], "relaxed_in": "r²SCAN", "starting_structure": "a calculated one from the Materials Project"}, "values": {"has_imaginary_modes": null, "highest_frequency_cm-1": 1267, "optical_frequencies_at_gamma_cm-1": [34, 42, 69, 71, 98, 103, 109, 114, 117, 136, 153, 157, 169, 186, 190, 204, 206, 229, 232, 236, 248, 253, 256, 272, 274, 284, 289, 290, 294, 298, 301, 320, 330, 330, 341, 342, 357, 372, 374, 388, 396, 414, 424, 468, 482, 488, 497, 515, 531, 537, 557, 557, 569, 576, 597, 599, 610, 612, 629, 640, 692, 754, 760, 937, 940, 984, 1008, 1022, 1040, 1044, 1060, 1061, 1067, 1078, 1088, 1089, 1111, 1112, 1144, 1212, 1246], "highest_longitudinal_frequency_at_gamma_cm-1": 1266, "frequencies_at_zone_boundary_cm-1": {"q = (1, 0, 1/2) ≡ (0, 1, 1/2)": [-17, 32, 39, 53, 63, 71, 124, 129, 142, 145, 153, 155, 161, 170, 176, 178, 184, 206, 211, 214, 225, 230, 238, 242, 246, 261, 269, 273, 287, 288, 293, 301, 311, 317, 324, 333, 343, 357, 368, 372, 376, 387, 407, 420, 436, 439, 469, 474, 487, 493, 510, 528, 528, 543, 563, 566, 581, 600, 611, 615, 629, 631, 631, 703, 759, 772, 938, 947, 1004, 1013, 1014, 1042, 1044, 1060, 1063, 1075, 1078, 1099, 1114, 1116, 1124, 1199, 1239, 1258], "q = (1, 0, 0) ≡ (0, 1, 0)": [23, 37, 40, 58, 75, 79, 91, 93, 107, 111, 118, 120, 140, 155, 158, 171, 196, 201, 209, 212, 218, 226, 246, 251, 255, 260, 268, 275, 282, 290, 291, 291, 293, 311, 320, 328, 336, 339, 343, 361, 381, 391, 392, 410, 428, 428, 481, 486, 486, 496, 497, 523, 533, 566, 572, 578, 591, 598, 605, 611, 619, 627, 632, 738, 755, 760, 934, 984, 993, 1012, 1020, 1042, 1056, 1059, 1061, 1063, 1081, 1092, 1102, 1118, 1135, 1170, 1235, 1253], "q = (0, 0, 1/2)": [30, 40, 45, 62, 73, 89, 101, 108, 124, 141, 141, 150, 161, 165, 165, 173, 186, 191, 203, 209, 217, 227, 247, 249, 259, 269, 279, 283, 286, 287, 293, 295, 309, 317, 319, 334, 343, 353, 355, 372, 382, 389, 405, 407, 427, 431, 467, 473, 490, 501, 512, 528, 531, 541, 565, 568, 575, 595, 604, 618, 628, 633, 643, 685, 759, 765, 935, 942, 1005, 1013, 1014, 1043, 1043, 1063, 1067, 1072, 1079, 1093, 1113, 1115, 1128, 1224, 1227, 1247], "q = (1/2, 1/2, 1/2)": [30, 38, 60, 63, 75, 89, 100, 105, 114, 132, 144, 155, 160, 171, 178, 181, 189, 192, 203, 212, 223, 234, 237, 250, 262, 266, 275, 278, 283, 288, 293, 296, 308, 313, 326, 336, 342, 360, 369, 374, 378, 378, 408, 418, 428, 428, 467, 474, 490, 495, 516, 520, 536, 544, 560, 568, 576, 597, 609, 618, 629, 630, 638, 694, 762, 766, 938, 944, 1001, 1013, 1020, 1042, 1045, 1062, 1065, 1072, 1076, 1101, 1104, 1119, 1120, 1213, 1239, 1252], "q = (1/2, 1/2, 0)": [31, 36, 48, 62, 66, 81, 84, 98, 104, 110, 121, 126, 137, 140, 158, 170, 188, 191, 197, 204, 217, 235, 242, 247, 263, 264, 265, 278, 282, 287, 290, 295, 298, 319, 323, 326, 331, 338, 349, 363, 382, 391, 396, 403, 415, 425, 476, 485, 489, 496, 512, 527, 541, 564, 566, 572, 576, 602, 608, 611, 623, 627, 635, 712, 755, 760, 939, 949, 984, 1017, 1022, 1042, 1050, 1061, 1063, 1084, 1088, 1088, 1092, 1126, 1127, 1197, 1218, 1262]}, "dispersion_cm-1": {"(ζ, 0, 0)": {"ζ = 0": [0, 0, 0, 34, 42, 69, 76, 98, 103, 109, 114, 117, 136, 153, 157, 169, 186, 190, 204, 206, 231, 232, 237, 250, 253, 256, 272, 274, 284, 290, 290, 295, 301, 312, 325, 330, 331, 341, 343, 357, 373, 388, 396, 414, 422, 434, 482, 488, 494, 511, 515, 531, 537, 557, 562, 572, 578, 597, 599, 612, 612, 629, 640, 692, 754, 761, 937, 939, 984, 1021, 1022, 1042, 1044, 1061, 1064, 1078, 1087, 1089, 1108, 1113, 1139, 1208, 1212, 1266], "ζ = 1/2*": [30, 37, 40, 57, 66, 79, 88, 93, 101, 108, 120, 126, 142, 144, 156, 166, 192, 195, 202, 206, 218, 233, 237, 245, 255, 262, 270, 275, 284, 289, 293, 295, 297, 318, 326, 330, 334, 338, 345, 370, 371, 391, 399, 407, 413, 425, 485, 485, 491, 500, 503, 529, 534, 555, 569, 573, 579, 598, 611, 614, 619, 629, 633, 708, 754, 761, 935, 952, 984, 1020, 1020, 1042, 1050, 1061, 1063, 1084, 1086, 1088, 1095, 1125, 1128, 1200, 1213, 1264], "ζ = 1": [23, 37, 40, 58, 75, 79, 91, 93, 107, 111, 118, 120, 140, 155, 158, 171, 196, 201, 209, 212, 218, 226, 246, 251, 255, 260, 268, 275, 282, 290, 291, 291, 293, 311, 320, 328, 336, 339, 343, 361, 381, 391, 392, 410, 428, 428, 481, 486, 486, 496, 497, 523, 533, 566, 572, 578, 591, 598, 605, 611, 619, 627, 632, 738, 755, 760, 934, 984, 993, 1012, 1020, 1042, 1056, 1059, 1061, 1063, 1081, 1092, 1102, 1118, 1135, 1170, 1235, 1253]}, "(0, ζ, 0)": {"ζ = 0": [0, 0, 0, 36, 42, 69, 71, 98, 103, 109, 114, 118, 136, 154, 157, 169, 186, 189, 205, 206, 229, 236, 244, 248, 255, 268, 272, 274, 285, 289, 294, 298, 299, 309, 320, 330, 336, 342, 357, 371, 372, 374, 388, 413, 424, 431, 468, 486, 488, 497, 516, 531, 554, 557, 567, 569, 576, 598, 599, 610, 615, 629, 641, 741, 757, 759, 937, 984, 988, 1008, 1030, 1040, 1052, 1060, 1061, 1067, 1083, 1088, 1111, 1112, 1144, 1164, 1235, 1246], "ζ = 1/2*": [31, 34, 45, 53, 69, 75, 76, 95, 99, 107, 114, 128, 143, 149, 155, 175, 186, 192, 196, 206, 225, 237, 239, 245, 259, 268, 274, 275, 283, 287, 289, 294, 301, 316, 322, 325, 330, 344, 350, 364, 375, 387, 388, 412, 426, 430, 472, 486, 487, 496, 513, 520, 543, 563, 572, 573, 582, 597, 604, 610, 617, 626, 638, 739, 756, 759, 935, 984, 991, 1010, 1024, 1041, 1052, 1060, 1061, 1066, 1084, 1087, 1105, 1115, 1140, 1168, 1234, 1251], "ζ = 1": [23, 37, 40, 58, 75, 79, 91, 93, 107, 111, 118, 120, 140, 155, 158, 171, 196, 201, 209, 212, 218, 226, 246, 251, 255, 260, 268, 275, 282, 290, 291, 291, 293, 311, 320, 328, 336, 339, 343, 361, 381, 391, 392, 410, 428, 428, 481, 486, 486, 496, 497, 523, 533, 566, 572, 578, 591, 598, 605, 611, 619, 627, 632, 738, 755, 760, 934, 984, 993, 1012, 1020, 1042, 1056, 1059, 1061, 1063, 1081, 1092, 1102, 1118, 1135, 1170, 1235, 1253]}, "(0, 0, ζ)": {"ζ = 0": [0, 0, 0, 34, 46, 69, 71, 98, 103, 109, 114, 117, 136, 153, 157, 169, 186, 190, 204, 207, 230, 232, 238, 249, 253, 256, 272, 274, 284, 289, 290, 295, 300, 301, 329, 330, 338, 341, 357, 368, 373, 388, 396, 414, 421, 447, 469, 482, 492, 509, 515, 536, 537, 557, 565, 576, 581, 597, 599, 612, 612, 629, 640, 692, 754, 761, 939, 940, 1002, 1015, 1022, 1041, 1044, 1061, 1065, 1078, 1078, 1089, 1109, 1113, 1142, 1212, 1213, 1246], "ζ = 1/4*": [28, 40, 43, 48, 73, 80, 91, 95, 120, 129, 135, 140, 145, 150, 163, 164, 187, 191, 206, 206, 225, 231, 240, 249, 256, 263, 276, 276, 283, 285, 292, 295, 302, 309, 317, 329, 347, 353, 360, 363, 381, 387, 392, 410, 426, 452, 467, 479, 493, 497, 512, 535, 537, 553, 562, 565, 574, 596, 602, 615, 621, 638, 640, 688, 756, 763, 937, 942, 1003, 1012, 1018, 1043, 1043, 1065, 1065, 1075, 1079, 1092, 1112, 1113, 1135, 1219, 1219, 1246], "ζ = 1/2": [30, 40, 45, 62, 73, 89, 101, 108, 124, 141, 141, 150, 161, 165, 165, 173, 186, 191, 203, 209, 217, 227, 247, 249, 259, 269, 279, 283, 286, 287, 293, 295, 309, 317, 319, 334, 343, 353, 355, 372, 382, 389, 405, 407, 427, 431, 467, 473, 490, 501, 512, 528, 531, 541, 565, 568, 575, 595, 604, 618, 628, 633, 643, 685, 759, 765, 935, 942, 1005, 1013, 1014, 1043, 1043, 1063, 1067, 1072, 1079, 1093, 1113, 1115, 1128, 1224, 1227, 1247]}}, "density_of_states": {"bin_width_cm-1": 100, "percent_of_modes": [8, 13, 17, 12, 9, 9, 7, 3, 0, 3, 12, 4, 3], "percent_imaginary": "<0.1"}, "mean_frequency_cm-1": null, "zero_point_energy_meV_per_atom": null, "vibrational_entropy_J_per_K_mol_atoms": null, "isochoric_heat_capacity_J_per_K_mol_atoms": null}, "ground_state": {"method": "r²SCAN", "program": "our DFT code", "energy_above_hull_meV_per_atom": 0, "magnetic_order": "none"}, "notes_on_the_results": {"notes": ["The force constants are from frozen waves at 6 distinct wavevectors, on a superlattice that is at least 12 Å across. One more wave was calculated, where the interpolation was imaginary.", "It isn't settled whether any mode is imaginary. The lowest calculated mode is 17i cm⁻¹ at q = (1, 0, 1/2) ≡ (0, 1, 1/2). That mode's stiffness is within the calculation's noise of zero. It has 83% of its kinetic energy on O. O moves furthest.", "The sums over the modes don't count as values, since they need every mode to be real, which is in doubt. With every imaginary mode taken as a real one of the same size, the sums over the zone give a mean frequency of 499 cm⁻¹, a zero-point energy of 92.8 meV per atom, and at 298 K an entropy of 16.9 and a heat capacity of 16.1 J/(K·mol of atoms). The lowest gap in the spectrum runs from 454 to 466 cm⁻¹.", "The dispersion's lines are in the reciprocal axes of the conventional cell, and run from Γ up to the wave that doubles the primitive cell. A point with * is interpolated, which is least sure for the lowest branches, and can make a real mode imaginary. At ζ = 0 the longitudinal modes have their shift for that direction. Here the interpolation may well make the lowest modes too soft."]}, "run_times": {"this_property": ["Our DFT code, r²SCAN single point, 440 runs: from 10 s (28 atoms, 48 k-points) to 8.6 min (224 atoms, 9 k-points) on 16 vCPUs, summing to 7.4 h.", "Our DFT code, r²SCAN DFPT permittivity and Born charges with their ground state (28 atoms, 24 k-points, further k-points of its own for the field's response): 27 s on 16 vCPUs (AMD EPYC).", "phonopy, phonon spectrum and thermal properties from given force constants (28 atoms): 11 s on 4 vCPUs (AMD EPYC).", "phonopy, phonon density of states from given force constants (28 atoms): 4 s on 4 vCPUs (AMD EPYC).", "phonopy, phonon dispersion from given force constants (28 atoms): 2 s on 4 vCPUs (AMD EPYC).", "Together these used 119 vCPU-hours."]}}